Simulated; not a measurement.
{"formula": "LaPd2Pt3", "space_group": "P6/mmm", "property": "optical response and colour of a metal", "method": {"name": "r²SCAN", "program": "dft", "known_error": "In our tests on 21 metals, its reflectance near 633 nm missed the measured one by 4 percentage points in the median, but by 19 to 28 in copper, TiN and AuAl₂, and in an earlier test by 38 in VN."}, "notes": ["The spectrum is that of independent particles, without local fields or spin–orbit coupling. The free electrons' damping isn't calculated, but taken as 0.1 eV. The transitions between bands are smeared by 0.1 eV, and their lifetimes, which would smooth peaks and dips, are left out.", "A reflectance is a flat surface's at normal incidence, and the colour is that of its mirror reflection in daylight. They and ε are means over polarisations. The film is free-standing and has that mean ε, and the sunlight is AM1.5G. The sphere is far smaller than the wavelength, and a value for a range is a mean over photon energy.", "r²SCAN misplaces the f levels of La, so the transitions from or to them are unreliable.", "The lowest plasmon is taken as the first energy at which ε₁ rises through zero with an ε₂ under 2, or under 5 if that zero is sharp. The strongest peak of energy loss can lie far higher."], "structure": {"cell": {"a": 5.369, "c": 4.447}, "sites": [["La", "1a", 0, 0, 0], ["Pd", "2c", "1/3", "2/3", 0], ["Pt", "3g", 0.5, 0, 0.5]], "relaxed_in": "r²SCAN", "starting_structure": "a calculated one from the Open Quantum Materials Database"}, "values": {"unscreened_plasma_energy_of_free_electrons_eV": 4.69, "least_unscreened_plasma_energy_over_polarisations_eV": 4.4, "polarisation_of_plasmon_and_onset": "along c", "lowest_plasmon_eV": 6.65, "interband_onset_eV": null, "reflectance_percent": {"450 nm": 58, "550 nm": 62, "633 nm": 63, "650 nm": 63}, "permittivity_at_633_nm": {"ε1": -7.9, "ε2": 27}, "interband_ε2": {"0.5 eV": 57, "0.75 eV": 25, "1 eV": 37, "1.25 eV": 33, "1.5 eV": 33, "2 eV": 25, "3 eV": 13, "5 eV": 8.0}, "plasmonic_quality_−ε1/ε2_at_633_nm": 0.29, "colour_CIELAB": {"L*": 83, "a*": -1, "b*": 3, "C*": 3}, "sunlight_absorbed_by_an_opaque_piece_percent": 37, "daylight_through_a_10_nm_film_percent": 19, "width_of_hyperbolic_range_eV": 0.0, "absorption_of_a_small_sphere_in_water_um2_per_um3": {"400 to 700 nm": 14, "700 to 1350 nm": 4.3}, "mean_interband_ε2_from_800_to_2500_nm": 33}, "ground_state": {"method": "r²SCAN", "program": "dft", "energy_above_hull_meV_per_atom": 0, "magnetic_order": "none"}, "notes_on_the_results": {"notes": ["The free electrons' plasma energy is 4.69 eV (4.4 across c and 5.2 along c). The plasmon is given for light polarised along c, where the crystal conducts best. That polarisation's ε₁ first rises through zero at 0.95 eV, but with an ε₂ of 20 that is too damped to count as a plasmon. The lowest zero that is sharp, or has little loss, is the plasmon at 6.65 eV. By axis, the lowest plasmons are: none under 8 eV (a zero at 0.88 eV is too damped) across c and 6.65 eV (a zero at 0.95 eV is too damped) along c.", "Up to 8 eV, the mean ε₂ of the transitions between bands has a local peak of 39 at 1.1 eV. For light polarised along c, the ε₂ of the transitions between bands is already over 1 at 0.3 eV, the lowest energy that is looked at, so no onset is given. A clear window, in which it stays under 1 just above the plasmon, is looked for only where the plasmon lies under 5 eV.", "At 633 nm, by axis, ε is −2.7 + 23i across c and −18 + 35i along c. Depending on the polarisation, it reflects 58% across c and 72% along c, a contrast of 14 points.", "The absorption of a small sphere of it in water has no strong, clear peak between 0.5 and 5 eV, but rises to 64 μm² per μm³ by 5 eV. The sphere's plasmon needs ε₁ near −3.5 and a small ε₂.", "From 1.03 eV to 1.57 eV, ε₁ is negative for one polarisation and positive for another, and that is the widest of several such stretches. But to count as hyperbolic it has to be larger in size than ε₂ in both, and no such range is 0.05 eV wide. Within that stretch it comes nearest at 1.24 eV, where ε is −11 + 34i across c and 13 + 35i along c."]}, "run_times": {"this_property": ["r²SCAN single point with independent-particle optics (6 atoms, 640 k-points, 70 empty bands, k·p interpolation between the k-points): 15 min on 4 vCPUs (AMD EPYC)."]}}